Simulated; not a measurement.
{"series": "Sharp joins of Mo and W", "what_changes": "their faces or their orientation, and with those the strains of the match", "about": "These values are gathered from the members' own records, and the series may have further members that aren't given here. A pair of members is compared in the methods that have both. The methods disagree on it if two put it in opposite orders, each by more than any stated margin, and it's otherwise too close to tell if one is within that margin. Signs are counted likewise. A percentage is null where the mean size is within the margin. Agreement between methods doesn't show that they're right.", "quantities": [{"quantity": "the specific resistance at 300 K, in fΩ m²", "methods_and_checks": ["Landauer transmission at zero bias between perfect leads, by plane-wave DFT, with every method on one structure. The value is 1/G − (1/G₁ + 1/G₂)/2, where G₁ and G₂ are the ballistic conductances of the two leads alone. This method missed its lab check. On sharp joins of 27 pairs of elemental metals, the main method differed from the resistances measured in cold, mostly sputtered multilayers by a factor of 1.8 on average, with 16 too high, and several off by over threefold. A magnet counted by a quarter of the sum of its two spins' resistances. Without the 4 pairs that mix most in those samples the mean factor was 1.6. Where two pairs' measurements differ by over 75%, it ordered them rightly 83% of the time. Through a layer of h-BN it was many orders of magnitude under the one measurement, whose transferred sheet may not have been in clean contact. We found no usable measurement for a conducting liner, a residue or a compound's join."], "members": [{"member": "Mo(001) | W(001)", "note": "2:2 cells of Mo:W, with their closest rows 0° apart and strains of up to 0.3%.", "r²SCAN": 0.25, "PBEsol": 0.221, "LAK": 0.335, "PBEsol+SOC": 0.335}, {"member": "Mo(110) | W(110)", "note": "4:4 cells of Mo:W, with their closest rows 0° apart and strains of up to 0.3%.", "r²SCAN": 0.287, "PBEsol": 0.257, "LAK": 0.387, "PBEsol+SOC": 0.365}, {"member": "Mo(110) | W(110), in a second orientation", "note": "9:9 cells of Mo:W, with their closest rows 32° apart and strains of up to 0.3%.", "r²SCAN": 1.45, "PBEsol": 1.32, "LAK": 1.72, "PBEsol+SOC": 1.48}], "agreement": {"margin": 0.02, "all methods": {"on_each_member's_sign": {"agree": 3, "disagree": 0}, "on_each_pair's_order": {"agree": 3, "disagree": 0}}, "PBEsol against r²SCAN": {"on_each_member's_sign": {"agree": 3, "disagree": 0}, "on_each_pair's_order": {"agree": 3, "disagree": 0}, "mean_difference": -0.063, "mean_absolute_difference_as_percent_of_the_mean_size": 9.5, "mean_absolute_difference_in_changes_between_members_as_percent_of_their_mean_size": 8.4}, "LAK against r²SCAN": {"on_each_member's_sign": {"agree": 3, "disagree": 0}, "on_each_pair's_order": {"agree": 3, "disagree": 0}, "mean_difference": 0.152, "mean_absolute_difference_as_percent_of_the_mean_size": 22.9, "mean_absolute_difference_in_changes_between_members_as_percent_of_their_mean_size": 15.4}, "PBEsol+SOC against r²SCAN": {"on_each_member's_sign": {"agree": 3, "disagree": 0}, "on_each_pair's_order": {"agree": 3, "disagree": 0}, "mean_difference": 0.0643, "mean_absolute_difference_as_percent_of_the_mean_size": 9.7, "mean_absolute_difference_in_changes_between_members_as_percent_of_their_mean_size": 4.6}}}, {"quantity": "the work of adhesion (the least, where several interfaces were parted), in J/m²", "methods_and_checks": ["Plane-wave DFT, at 0 K, with the other methods as single points. Works of adhesion missed our lab check, on 12 similar pairs, nearly all with Cu. Clean cells at 0 K differed from the measurements, most of which were made hot, by 99% of their size on average (10 too high)."], "members": [{"member": "Mo(001) | W(001)", "note": "2:2 cells of Mo:W, with their closest rows 0° apart and strains of up to 0.3%.", "r²SCAN": 7.59, "PBEsol": 7.78, "RPBE": 6.67}, {"member": "Mo(110) | W(110)", "note": "4:4 cells of Mo:W, with their closest rows 0° apart and strains of up to 0.3%.", "r²SCAN": 6.59, "PBEsol": 6.74, "RPBE": 5.77}, {"member": "Mo(110) | W(110), in a second orientation", "note": "9:9 cells of Mo:W, with their closest rows 32° apart and strains of up to 0.3%.", "r²SCAN": 5.32, "PBEsol": 5.51, "RPBE": 4.64}], "agreement": {"margin": 0.05, "all methods": {"on_each_member's_sign": {"agree": 3, "disagree": 0}, "on_each_pair's_order": {"agree": 3, "disagree": 0}}, "PBEsol against r²SCAN": {"on_each_member's_sign": {"agree": 3, "disagree": 0}, "on_each_pair's_order": {"agree": 3, "disagree": 0}, "mean_difference": 0.177, "mean_absolute_difference_as_percent_of_the_mean_size": 2.7, "mean_absolute_difference_in_changes_between_members_as_percent_of_their_mean_size": 1.8}, "RPBE against r²SCAN": {"on_each_member's_sign": {"agree": 3, "disagree": 0}, "on_each_pair's_order": {"agree": 3, "disagree": 0}, "mean_difference": -0.807, "mean_absolute_difference_as_percent_of_the_mean_size": 12.4, "mean_absolute_difference_in_changes_between_members_as_percent_of_their_mean_size": 10.6}}}]}